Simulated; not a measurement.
{"formula": "Li4PuO5", "space_group": "I4/m", "property": "band gap", "method": {"name": "HSE06, without phonons or spin–orbit coupling", "program": "dft", "known_error": "We have no test on such magnets, and in our tests on four magnetic dioxides of actinides HSE06 missed the measured gap by 0.3 eV on average."}, "notes": ["Whether the gap is direct is judged in the zone of the magnetic cell, which is twice as large as the crystal's primitive cell and folds its bands.", "Spin–orbit coupling, which is left out, splits a partly filled f shell, and may change this gap markedly.", "The remaining notes are on the crystal's structure and ground state.", "A partly filled 5f shell has several states in r²SCAN, and a calculation can end in one that is up to 0.1 eV per atom above the lowest, with another gap and another ranking of the magnetic orders.", "r²SCAN puts the filled 5f levels of plutonium too high and the empty ones too low, so the real gap may be much wider than r²SCAN's, as it was by 1.5 to 2 eV in our tests of three dioxides.", "r²SCAN can choose the wrong magnetic order, or give one to a crystal that really has none."], "caution": "The crystal's structure or ground state is in some doubt; see the notes after the results.", "structure": {"cell": {"a": 6.62, "c": 4.438}, "sites": [["Li", "8h", 0.1922, 0.4135, 0], ["Pu", "2a", 0, 0, 0], ["O", "2b", 0, 0, 0.5], ["O", "8h", 0.0874, 0.7133, 0]], "relaxed_in": "r²SCAN", "starting_structure": "a calculated one from the Alexandria database"}, "values": {"band_gap_eV": 2.81, "gap_type": "indirect", "least_direct_gap_eV": 2.87, "band_gap_with_spin_orbit_eV": null}, "ground_state": {"method": "r²SCAN", "program": "dft", "energy_above_hull_meV_per_atom": 0, "band_gap_eV": 0.95, "band_gap_with_spin_orbit_eV": 0.83, "magnetic_order": "antiferromagnetic"}, "notes_on_the_results": {"notes": ["HSE06 with spin–orbit coupling isn't set up here for magnets. The change that the coupling makes in r²SCAN would leave a gap of 2.69 eV, but what it does to this partly filled shell there needn't hold in HSE06.", "The remaining notes are on the crystal's structure and ground state.", "The ground state's moments on plutonium are the spins alone, without the orbital moments that spin–orbit coupling brings. The real moments on plutonium, and their order, may be quite different, or they may vanish.", "In its magnetic order, a distortion strains the crystal by up to 0.5% and shifts atoms by up to 0.02 Å, which is averaged out in the structure that is given."]}, "run_times": {"this_property": ["HSE06 single point with band energies, 2 runs (20 atoms, 40 k-points, bands at 5 k-points, spin-polarised): 5.3 to 5.8 min each on 16 vCPUs (AMD EPYC).", "PBEsol+U single point, 2 runs (20 atoms, 18 k-points, spin-polarised): 5 to 6 s each on 4 vCPUs (AMD EPYC).", "PBEsol+U search for the lowest filling of the orbitals (20 atoms, 18 k-points, spin-polarised, light settings): 19 s on 4 vCPUs (AMD EPYC).", "Together these used 3.0 vCPU-hours."]}}